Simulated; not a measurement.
{"series": "Loss of nBu from MMe2(nBu) as a radical, in the gas", "what_changes": "the central atom, M", "about": "These values are gathered from the members' own records, and the series may have further members that aren't given here. A pair of members is compared in the methods that have both. The methods disagree on it if two put it in opposite orders, each by more than any stated margin, and it's otherwise too close to tell if one is within that margin. Signs are counted likewise. A percentage is null where the mean size is within the margin. Agreement between methods doesn't show that they're right.", "quantities": [{"quantity": "the reaction's enthalpy at 298 K, in kJ/mol", "methods_and_checks": ["Single points, in Gaussian bases, on PBE0-D3(BJ) structures, with shared vibrational and spin–orbit terms. CCSD(T) is in a triple-zeta basis, with MP2's correction to quadruple zeta. A member may never have been made. The check that follows covers only the members that are marked as within it. On 36 measured main-group bond enthalpies (nearly all to H, halogens or alkyls, and none of them to Ga or In), ωB97M-V is off by a mean of 10 kJ/mol (3.1%), and passes the marks that were set beforehand."], "members": [{"member": "BMe2(nBu)", "ωB97M-V": 425.9, "PBE0-D3(BJ)": 404.5, "r²SCAN-D4": 383.9, "ωB97M(2)": 425.6, "CCSD(T)": 418.8}, {"member": "AlMe2(nBu)", "ωB97M-V": 340.2, "PBE0-D3(BJ)": 313.8, "r²SCAN-D4": 300.8, "ωB97M(2)": 335.1, "CCSD(T)": 329.3}, {"member": "GaMe2(nBu)", "ωB97M-V": 301.5, "PBE0-D3(BJ)": 288.6, "r²SCAN-D4": 275.4, "ωB97M(2)": 306.9, "CCSD(T)": 307.4}, {"member": "InMe2(nBu)", "ωB97M-V": 252.4, "PBE0-D3(BJ)": 237.5, "r²SCAN-D4": 220.4, "ωB97M(2)": 255.1, "CCSD(T)": 253.3}], "agreement": {"margin": 4.0, "all methods": {"on_each_member's_sign": {"agree": 4, "disagree": 0}, "on_each_pair's_order": {"agree": 6, "disagree": 0}}, "PBE0-D3(BJ) against ωB97M-V": {"on_each_member's_sign": {"agree": 4, "disagree": 0}, "on_each_pair's_order": {"agree": 6, "disagree": 0}, "mean_difference": -18.9, "mean_absolute_difference_as_percent_of_the_mean_size": 5.7, "mean_absolute_difference_in_changes_between_members_as_percent_of_their_mean_size": 8.4}, "r²SCAN-D4 against ωB97M-V": {"on_each_member's_sign": {"agree": 4, "disagree": 0}, "on_each_pair's_order": {"agree": 6, "disagree": 0}, "mean_difference": -34.9, "mean_absolute_difference_as_percent_of_the_mean_size": 10.6, "mean_absolute_difference_in_changes_between_members_as_percent_of_their_mean_size": 9.9}, "ωB97M(2) against ωB97M-V": {"on_each_member's_sign": {"agree": 4, "disagree": 0}, "on_each_pair's_order": {"agree": 6, "disagree": 0}, "mean_difference": 0.675, "mean_absolute_difference_as_percent_of_the_mean_size": 1.0, "mean_absolute_difference_in_changes_between_members_as_percent_of_their_mean_size": 6.2}, "CCSD(T) against ωB97M-V": {"on_each_member's_sign": {"agree": 4, "disagree": 0}, "on_each_pair's_order": {"agree": 6, "disagree": 0}, "mean_difference": -2.8, "mean_absolute_difference_as_percent_of_the_mean_size": 1.9, "mean_absolute_difference_in_changes_between_members_as_percent_of_their_mean_size": 10.4}}}, {"quantity": "the length of the bond that breaks, in Å", "methods_and_checks": ["Relaxed in PBE0-D3(BJ), in the DFT code. On 33 measured gas-phase bond lengths, PBE0-D3(BJ) is off by a mean of 0.009 Å (0.5%), and passes the marks that were set beforehand."], "members": [{"member": "BMe2(nBu)", "PBE0-D3(BJ)": 1.571}, {"member": "AlMe2(nBu)", "PBE0-D3(BJ)": 1.97}, {"member": "GaMe2(nBu)", "PBE0-D3(BJ)": 1.974}, {"member": "InMe2(nBu)", "PBE0-D3(BJ)": 2.178}]}]}